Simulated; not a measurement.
{"formula": "Y2ZnGe2", "space_group": "C2/m", "property": "electric field gradients and quadrupole couplings", "method": {"name": "r²SCAN", "program": "dft", "known_error": "These runs use the DFT code's usual PAW data, as the ground state did."}, "notes": ["The gradients are for atoms at rest. Vzz is the tensor's principal value of largest size. A coupling is the size of eQVzz/h, for the isotope's tabulated quadrupole moment Q (Stone, IAEA, INDC(NDS)-0833, 2021). A site's number counts its element's sites in the structure's order.", "The gradients are those of the magnetic state, whose order, uneven filling of the orbitals or slight distortion can give a site a gradient or an asymmetry that the structure's symmetry forbids. Where it makes a site's atoms differ, the largest is given. An NQR line leaves out the hyperfine field of that order, which would split it."], "caution": "Some of these results are doubtful; see the notes after them.", "structure": {"cell": {"a": 10.909, "b": 4.217, "c": 10.209, "beta": 116.69}, "sites": [["Y", "4i", 0.002, 0, 0.1739], ["Y", "4i", 0.1858, 0, 0.6042], ["Zn", "4i", 0.2919, 0, 0.1544], ["Ge", "4i", 0.3499, 0, 0.9276], ["Ge", "4i", 0.4692, 0, 0.6088]], "relaxed_in": "r²SCAN", "starting_structure": "a calculated one from the Alexandria database"}, "values": {"sites": {"Y1": {"Vzz_1e21_V_per_m2": 2.84, "asymmetry": 0.35}, "Y2": {"Vzz_1e21_V_per_m2": -2.14, "asymmetry": 0.04}, "Zn": {"Vzz_1e21_V_per_m2": 2.12, "asymmetry": 0.66, "Vzz_axis": "at 78° to its shortest bond (to Ge)", "isotope": "67Zn", "quadrupole_coupling_size_MHz": 6.26, "highest_NQR_line_MHz": 1.75}, "Ge1": {"Vzz_1e21_V_per_m2": 7.71, "asymmetry": 0.44, "isotope": "73Ge", "quadrupole_coupling_size_MHz": 36.6, "highest_NQR_line_MHz": 5.99}, "Ge2": {"Vzz_1e21_V_per_m2": -9.85, "asymmetry": 0.76, "isotope": "73Ge", "quadrupole_coupling_size_MHz": 46.7, "highest_NQR_line_MHz": 7.4}}}, "ground_state": {"method": "r²SCAN", "program": "dft", "energy_above_hull_meV_per_atom": 68, "magnetic_order": "antiferromagnetic"}, "notes_on_the_results": {"notes": ["At Y1, Y2, Ge1 and Ge2, a coarser mesh of k-points may change the gradient by up to a quarter, or by 0.04 × 10²¹ V/m² where it is small.", "The remaining notes are on the crystal's structure and ground state.", "Only some starts reach its moments, and DFT often gives such a metal moments that the real one lacks, so this one's may not be real."]}, "run_times": {"this_property": ["r²SCAN single point with electric field gradients (20 atoms, 480 k-points, spin-polarised): 1.9 min on 16 vCPUs (Intel Xeon).", "r²SCAN single point with electric field gradients on a coarser k-mesh as a check (20 atoms, 240 k-points, spin-polarised): 2.2 min on 16 vCPUs (Intel Xeon).", "Together these used 66 vCPU-minutes."]}}